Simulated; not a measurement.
{"formula": "FeNpTiO6", "space_group": "P4_2nm", "property": "band gap", "method": {"name": "HSE06, without phonons or spin–orbit coupling", "program": "dft", "known_error": "We have no test on such magnets, and in our tests on four magnetic dioxides of actinides HSE06 missed the measured gap by 0.3 eV on average."}, "notes": ["Spin–orbit coupling, which is left out, splits a partly filled f shell, and may change this gap markedly.", "The remaining notes are on the crystal's structure and ground state.", "A partly filled 5f shell has several states in r²SCAN, and a calculation can end in one that is up to 0.1 eV per atom above the lowest, with another gap and another ranking of the magnetic orders.", "The ground state's moments on neptunium are the spins alone, without the orbital moments that spin–orbit coupling brings. The real moments on neptunium, and their order, may be quite different, or they may vanish.", "r²SCAN puts the filled 5f levels of neptunium too high and the empty ones too low, so the real gap may be much wider than r²SCAN's, as it was by 1.5 to 2 eV in our tests of three dioxides.", "r²SCAN+U can choose the wrong magnetic order, or give one to a crystal that really has none."], "caution": "Some of these results are doubtful; see the notes after them.", "structure": {"cell": {"a": 4.749, "c": 9.439}, "sites": [["Fe", "2a", 0, 0, 0], ["Np", "2a", 0, 0, 0.3257], ["Ti", "2a", 0, 0, 0.6603], ["O", "4c", 0.1899, 0.1899, 0.5041], ["O", "4c", 0.1954, 0.1954, 0.8209], ["O", "4c", 0.209, 0.209, 0.164]], "relaxed_in": "r²SCAN+U (U = 2.5 eV on Fe and 1.4 eV on Ti)", "starting_structure": "a calculated one from the Alexandria database"}, "values": {"band_gap_eV": 1.76, "gap_type": "indirect", "valence_top_at": "M", "conduction_bottom_at": "Z", "least_direct_gap_eV": 1.8, "least_direct_gap_at": "M", "band_gap_with_spin_orbit_eV": null, "sizes_of_the_largest_moments_within_atomic_spheres_μB": {"Fe": 4.1, "Np": 1.73, "O": 0.12}}, "ground_state": {"method": "r²SCAN+U", "program": "dft", "energy_above_hull_meV_per_atom": 75, "band_gap_eV": 0.83, "band_gap_with_spin_orbit_eV": 0.75, "magnetic_order": "antiferromagnetic"}, "notes_on_the_results": {"notes": ["HSE06's state is the lower of two that were found with the d or f orbitals filled differently, by 10 meV per atom.", "HSE06 with spin–orbit coupling isn't set up here for magnets. The change that the coupling makes in r²SCAN+U would leave a gap of 1.68 eV, but what it does to this partly filled shell there needn't hold in HSE06."]}, "run_times": {"this_property": ["HSE06 single point with band energies, 2 runs (18 atoms, 75 k-points, spin-polarised): 22 min (bands at 10 k-points) and 36 min (bands at 8 k-points) on 16 vCPUs (Intel Xeon).", "PBEsol+U single point, 2 runs (18 atoms, 18 k-points, spin-polarised): 30 to 52 s each on 4 vCPUs (Intel Xeon).", "PBEsol+U search for the lowest filling of the orbitals (18 atoms, 18 k-points, spin-polarised, light settings): 6.2 min on 4 vCPUs (Intel Xeon).", "HSE06 single point with band energies, with its SCF unconverged (18 atoms, 75 k-points, bands at 10 k-points, spin-polarised): 6.1 min on 16 vCPUs (Intel Xeon).", "Together these used 18 vCPU-hours."]}}